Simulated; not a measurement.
{"material": "amorphous Zr₆₃Ti₂₇Al₁₀", "nominal_atomic_percent": {"Al": 10.0, "Ti": 27.0, "Zr": 63.0}, "how_its_cells_were_made": "The learned potential PET-MAD-S 1.6 cooled 6 melts of about 100 atoms (starting temperature 2200 to 2400 K) at 25 to 74 K/ps, with its pressure corrected to DFT's, to 45% of their starting temperature, and then to 300 K in a few ps. VASP, in r²SCAN at one k-point, without spin, then relaxed each glass's atoms and volume at 0 K. So fast a quench leaves more disorder than a real glass has, and the composition may really crystallise or unmix.", "cell": "Number 1 of 6. One cell's values scatter about the glass's.", "atoms_in_the_cell": {"Al": 10, "Ti": 27, "Zr": 63}, "structure": {"method": "A learned potential's quench, relaxed in r²SCAN by VASP.", "cubic_cell_side_angstrom": 12.802, "positions_angstrom": {"Al": [[11.39, 9.3, 6.24], [6.11, 10.86, 5.38], [9.46, 8.63, 1.58], [0.91, 1.61, 9.32], [4.94, 1.7, 7.4], [0.5, 10.25, 11.04], [8.89, 4.09, 10.51], [7.62, 4.89, 6.35], [10.24, 0.75, 8.18], [5.73, 7.47, 11.47]], "Ti": [[10.88, 3.11, 1.98], [5.79, 0.36, 9.86], [5.26, 4.62, 8.18], [2.38, 10.99, 0.46], [7.34, 9.36, 12.71], [8.47, 12.23, 4.58], [7.01, 2.04, 5.3], [3.75, 0.46, 12.07], [6.21, 12.34, 2.81], [1.08, 7.91, 6.26], [11.9, 7.39, 1.06], [0.16, 7.31, 11.17], [3.61, 0.24, 1.95], [12.25, 2.22, 4.11], [8.65, 9.74, 5.7], [7.11, 5.81, 9.31], [10.36, 10.27, 3.63], [11.83, 6.42, 7.01], [5.13, 11.0, 0.64], [1.22, 8.72, 0.65], [9.68, 1.83, 5.62], [12.4, 8.74, 8.77], [2.62, 11.97, 10.06], [11.03, 12.05, 10.73], [7.98, 8.4, 9.99], [2.27, 9.54, 8.51], [7.12, 7.22, 1.56]], "Zr": [[7.46, 2.71, 8.32], [0.75, 0.3, 11.95], [5.16, 10.43, 10.56], [9.21, 7.41, 7.33], [7.55, 4.42, 3.45], [4.22, 11.63, 7.67], [8.34, 3.37, 0.39], [12.28, 2.43, 6.86], [2.44, 2.56, 4.13], [11.71, 10.6, 0.77], [5.38, 6.86, 3.69], [1.0, 4.96, 5.45], [8.53, 1.11, 10.53], [0.59, 9.99, 3.23], [6.49, 7.59, 6.27], [0.01, 4.52, 9.18], [11.76, 7.56, 4.03], [9.71, 5.66, 1.97], [0.16, 4.87, 2.46], [8.19, 11.16, 10.93], [8.77, 11.59, 1.21], [3.6, 2.21, 9.89], [11.29, 12.21, 5.78], [3.43, 3.2, 0.36], [4.76, 7.81, 8.73], [6.97, 9.53, 3.03], [3.78, 5.34, 10.72], [2.92, 8.56, 11.2], [1.09, 3.41, 11.62], [12.76, 11.86, 8.46], [1.82, 6.73, 8.75], [3.63, 6.25, 6.14], [5.62, 5.2, 0.67], [11.27, 4.89, 12.39], [3.87, 9.02, 5.71], [6.11, 3.29, 11.13], [10.1, 4.13, 7.89], [6.54, 0.68, 0.06], [7.49, 12.75, 7.28], [11.23, 0.01, 2.75], [10.5, 4.56, 4.8], [1.41, 12.69, 3.95], [6.8, 10.03, 8.05], [4.41, 0.33, 4.91], [5.53, 2.48, 2.51], [2.0, 7.34, 3.45], [10.48, 1.04, 0.08], [3.35, 4.89, 2.86], [3.77, 10.49, 3.14], [9.83, 10.54, 8.45], [4.88, 3.78, 5.41], [2.07, 0.96, 6.83], [2.65, 3.81, 7.73], [11.21, 2.39, 10.37], [10.49, 6.51, 9.71], [1.9, 6.05, 0.24], [1.4, 10.7, 6.08], [10.44, 8.95, 11.49], [8.4, 6.47, 12.07], [8.65, 1.64, 2.81], [8.77, 7.2, 4.26], [4.22, 8.16, 1.17], [0.82, 1.96, 1.6]]}}, "density": {"method": "The volume that VASP's r²SCAN gave after the learned potential's quench.", "known_error": "Against 31 measured amorphous metals it was 3% high on average, and its root-mean-square error in a change was 9%.", "g_per_cm3": 5.78}, "resistivity": {"method": "Calculated by the Kubo–Greenwood formula, in r²SCAN without spin, by our plane-wave PAW DFT code, at 500 eV on a shifted 3×3×3 mesh. The formula's delta function is broadened to a half-width of 0.1 eV at 1/e of its height. The conductivity is averaged over the axes. The structure is VASP's relaxed one, with no thermal motion, so the temperature enters only by the Fermi function. Spin–orbit coupling, localisation beyond the cell, and a real sample's impurities, voids and surfaces are left out.", "known_error": "It narrowly missed our bar on 93 measured amorphous metals with under 40% of Mn, Fe and Co. It was about 10% low on average, and the root-mean-square error of the logarithm was 26% (32% among films), against 53% for one constant. By a split made afterwards, the 71 that are based on transition metals give 21% against 28%, with 83% of clearly different pairs in the right order, where our bar is 85%. All ten that measure over 300 µΩ cm came out at 0.4 to 0.7 of that. Only one of the 93 held nitrogen, and none was a boride or phosphide of an early transition metal.", "at_300_k_microohm_cm": 166.0, "at_other_broadenings_microohm_cm": {"0.05 eV": 166.0, "0.2 eV": 161.0, "0.4 eV": 153.0}, "notes_on_the_results": {"cautions": ["Among the checked alloys that were calculated at 100 to 200 µΩ cm, one constant did as well as this method (22%), so a small difference from another such alloy may not be real."]}}, "density_of_states": {"method": "Our sums over the same levels, in r²SCAN without spin, by our plane-wave PAW DFT code, each broadened by exp(−x²/s²) with s = 0.15 eV, and counting both spins.", "known_error": "It wasn't checked against measurements. A measured Sommerfeld coefficient is larger than the bare one, by the electrons' coupling to vibrations and spins.", "at_the_fermi_level_per_ev_and_atom": 1.1}, "run_times": ["r²SCAN ground state and Kubo–Greenwood sums in our DFT code (100 atoms): 328 s on 16 vCPUs (AMD EPYC)."]}